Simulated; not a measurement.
{"formula": "FrW2O6", "space_group": "I4_1/amd", "property": "band gap", "method": {"name": "HSE06, without phonons or spin–orbit coupling", "program": "dft", "known_error": "In our tests HSE06 and r²SCAN disagreed on which magnets are half-metals, as on Co₂MnSi and Co₂FeSi, and we have no test of one spin's gap against measurement."}, "notes": ["HSE06 exaggerates a metal's splitting of the spins, and can make a half-metal of one that really has no such gap, or no moments.", "The calculation keeps the crystal's symmetry, so it could miss a gap that needs orbitals or charges to order, or atoms to pair.", "Spin–orbit coupling, which is left out, can open a gap in a partly filled 4d or 5d shell.", "An atomic sphere holds only a third to three quarters of a 4d or 5d ion's spin.", "The remaining notes are on the crystal's structure and ground state.", "Nearly all the compounds of Fr from which the hull is built are copies of like elements' compounds, so a missing competing phase is likelier than usual.", "r²SCAN+U can choose the wrong magnetic order, or give one to a crystal that really has none.", "With a U, an order of the d orbitals can distort a crystal far more than it really does."], "caution": "The crystal's structure or ground state is in some doubt; see the notes after the results.", "values": {"band_gap_eV": 0.0, "gap_of_one_spin_eV": 4.25, "sizes_of_the_largest_moments_within_atomic_spheres_μB": {"W": 0.23}}, "structure": {"origin_choice": 2, "cell": {"a": 7.352, "c": 10.282}, "sites": [["Fr", "4a", 0, 0.75, 0.125], ["W", "8d", 0, 0, 0.5], ["O", "8e", 0, 0.25, 0.1919], ["O", "16g", 0.3149, 0.5649, 0.875]], "relaxed_in": "r²SCAN+U (U = 3 eV on W)", "starting_structure": "a guess, made by putting other elements into another crystal's structure, with its cell estimated from like compounds, by learned potentials and a fit to DFT's volumes"}, "ground_state": {"method": "r²SCAN+U", "program": "dft", "energy_above_hull_meV_per_atom": 9, "band_gap_eV": 0.0, "band_gap_with_spin_orbit_eV": 0.0, "magnetic_order": "ferromagnetic"}, "notes_on_the_results": {"notes": ["The valence and conduction bands overlap, by at least 0.04 eV.", "It is a half-metal in HSE06: the minority spin has a gap of 4.25 eV, with the Fermi level about 4.0 eV above the gap's lower edge.", "In r²SCAN+U it is a half-metal too.", "The remaining notes are on the crystal's structure and ground state.", "The crystal's relaxation began in space group Fd-3m with 18 atoms in the primitive cell, and didn't keep that symmetry.", "The crystal lies 9 meV per atom above another structure of this formula, one built by analogy with a form of CsW₂O₆, in space group Imma.", "The lowest calculated mixture of competing phases rests on the fitted energy of W, with which that metal's compounds are usually off by 0.1 eV for each of its atoms, and seldom by over 0.3. Alloys and other metal-rich compounds of W are left out in r²SCAN+U, and one of them might lower the mixture.", "The crystal comes out as a metal with its U, which suits insulators: a U favours moments, and an order of charges or orbitals that would open a gap can be missed."]}, "run_times": {"this_property": ["HSE06 single point with band energies, 2 runs (18 atoms, 45 k-points, bands at 8 k-points, spin-polarised): 96 s to 2.1 min each on 32 vCPUs (Intel Xeon).", "PBEsol+U single point, 2 runs (18 atoms, 2×2×2 k-mesh, spin-polarised): 20 s to 2.2 min each on 4 vCPUs (Intel Xeon).", "PBEsol+U search for the lowest filling of the orbitals (18 atoms, 2×2×2 k-mesh, spin-polarised, light settings): 16 min on 4 vCPUs (Intel Xeon).", "Together these used 3.2 vCPU-hours."]}}